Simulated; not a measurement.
{"material": "amorphous P₁₅Se₅₅Te₃₀", "family": "selector and phase-change alloys", "design": {"base": "Se", "second": "P", "second_percent": 15, "third": "Te", "third_percent": 30, "fourth": null, "fourth_percent": 0}, "nominal_atomic_percent": {"P": 15.0, "Se": 55.0, "Te": 30.0}, "method": "One cell of this glass, which learned potentials quenched from the melt and DFT then relaxed. One cell's values scatter about the glass's. The melts were cooled under a load, which was chosen to bring six trial glasses near their measured densities. So fast a quench leaves more disorder than a real glass has, and the composition may really crystallise or unmix. VASP then calculated the cells in r²SCAN+rVV10 at one k-point, without spin. A cell counts as relaxed if no force is over 0.15 eV/Å. A learned potential proposes how the ions follow a strain or a field, and directions in which it slides are pinned. That can leave one cell's modulus a fifth too high. The moduli are Voigt's averages, an upper bound. Neighbours are counted within 0.4 Å of the sum of their covalent radii but not across four-membered rings, and their means are over the atoms. The mean bond length averages each kind of bond's median. The formation energy is from the elements' crystals and molecules, whose runs had their own cutoff and k-meshes, with no correction. The electrons' responses are plain r²SCAN's. The spectrum is of independent electrons on a finer mesh, with the empty bands raised by HSE06's shift. Tauc's line is fitted where α is 100,000 to 400,000 per cm. The index is at 1550 nm, from that spectrum alone. The index leaves out the defects' absorption, below the Tauc gap or under 0.25 eV in r²SCAN. A nearly gapless cell's index can be a fifth from the others'.", "check_against_measurements": {"summary": "Against measurements on chalcogenide films and glasses, this method's mean error, and its root-mean-square error in a change, were: density 3% low and 4% (32 cases, and 1 with no value); Young's modulus 14% low and 20% (32 cases); index 7% high and 11% (18 cases); dielectric constant κ 4% high and 24% (8 cases, and 2 with no value); Tauc gap 22% low and 29% (27 cases). Over amorphous materials of all sorts, they were 1% high and 2% for 50 bond lengths, and 1% high and 13% for 53 coordination numbers. Between like materials the Tauc gap did no better than predicting no change. There were too few cases to judge dielectric constant κ. No formation energy or thermal conductivity was compared.", "properties": {"density": {"bar": "met", "least_change_taken_as_resolved": "10%"}, "Young's modulus": {"bar": "missed, with an error in a change of 20%, against a bar of 13% and 44% for predicting no change", "least_change_taken_as_resolved": "22%"}, "refractive index": {"bar": "missed, with an error in a change of 11%, against a bar of 3.5% and 22% for predicting no change", "least_change_taken_as_resolved": "13%"}, "mean bond length": {"bar": "missed, with an error in a change of 2.7% among films, against a bar of 2% and 22% for predicting no change", "least_change_taken_as_resolved": "4%"}, "mean coordination number": {"bar": "missed, with an error in a change of 13% (15% among films), against a bar of 10% and 69% for predicting no change", "least_change_taken_as_resolved": "17%"}}, "failed": {"Tauc gap, between like materials": "an error in a change of 29%, against a bar of 9% and 24% for predicting no change"}}, "atoms_in_the_cell": {"P": 14, "Se": 53, "Te": 29}, "density_g_per_cm3": 4.555, "youngs_modulus_gpa": 15.75, "mean_coordination": 2.271, "mean_bond_length_angstrom": 2.462, "formation_energy_ev_per_atom": 0.068, "refractive_index": 3.27, "tauc_gap_ev": 1.021, "bulk_modulus_gpa": 13.823, "shear_modulus_gpa": 6.011, "hse06_gap_between_levels_at_gamma_ev": 1.224, "failures": ["It gave no response to a field. Its ε∞ was very uneven or far too large, as a level in the gap can make it, and is left out."], "structure_from_the_learned_potential": {"cubic_cell_side_angstrom": 14.39, "positions_angstrom": {"P": [[6.109, 0.418, 6.131], [2.485, 8.091, 6.428], [8.333, 11.265, 0.138], [3.19, 3.825, 7.252], [9.409, 10.45, 7.027], [0.4, 12.454, 8.304], [2.466, 10.647, 0.822], [7.068, 12.78, 6.197], [1.522, 2.35, 4.594], [6.125, 0.117, 3.912], [4.91, 9.171, 11.795], [1.574, 13.983, 0.542], [6.613, 9.855, 0.193], [4.718, 5.461, 6.969]], "Se": [[8.116, 1.47, 6.31], [7.875, 13.037, 4.042], [9.929, 3.848, 8.135], [13.787, 5.498, 10.706], [0.329, 4.471, 14.258], [4.684, 6.676, 8.741], [1.801, 0.131, 4.133], [10.555, 1.13, 2.501], [8.209, 6.536, 6.171], [0.194, 11.314, 10.33], [3.327, 12.791, 1.278], [0.297, 12.857, 13.56], [9.445, 10.677, 1.976], [12.523, 5.912, 4.898], [0.525, 10.342, 1.936], [9.97, 2.689, 11.632], [6.119, 6.995, 2.133], [10.844, 11.003, 8.732], [3.857, 6.6, 5.228], [1.953, 14.059, 8.625], [9.491, 10.995, 12.746], [3.795, 9.538, 2.383], [0.019, 2.682, 6.293], [1.066, 3.537, 2.834], [7.846, 12.547, 10.552], [13.624, 0.487, 6.841], [12.418, 7.46, 14.123], [11.921, 2.556, 10.344], [6.866, 2.022, 3.0], [3.664, 2.677, 5.318], [5.441, 11.042, 13.013], [9.121, 6.234, 12.936], [10.328, 8.469, 6.3], [7.55, 9.727, 8.208], [0.216, 14.306, 2.41], [3.998, 10.172, 10.039], [11.571, 13.828, 3.915], [7.272, 13.265, 0.502], [1.31, 8.431, 4.478], [6.639, 4.593, 6.231], [12.145, 9.643, 3.498], [5.117, 11.607, 5.988], [1.026, 6.71, 7.434], [1.886, 11.071, 7.305], [11.421, 0.414, 6.06], [6.916, 8.31, 11.222], [4.441, 5.397, 2.293], [10.048, 4.173, 13.518], [2.372, 1.419, 14.08], [5.833, 10.701, 2.193], [6.058, 2.324, 12.167], [4.16, 2.542, 8.812], [3.729, 7.67, 12.77]], "Te": [[0.681, 5.491, 5.019], [11.025, 13.646, 13.572], [8.604, 0.523, 13.398], [8.156, 2.013, 8.831], [2.319, 11.586, 11.68], [5.965, 13.828, 9.337], [0.029, 7.964, 10.396], [6.414, 6.233, 12.843], [0.283, 6.859, 0.79], [9.85, 13.346, 9.183], [4.682, 1.601, 1.488], [10.574, 7.343, 10.32], [8.366, 6.694, 3.39], [11.917, 5.223, 2.48], [1.228, 1.725, 10.209], [13.438, 0.783, 11.587], [5.3, 4.394, 10.568], [8.649, 5.887, 8.948], [4.619, 0.288, 11.618], [12.236, 8.014, 8.133], [4.818, 3.993, 0.099], [11.998, 11.204, 1.436], [1.303, 11.09, 4.606], [12.171, 1.461, 0.521], [6.315, 9.333, 6.047], [1.436, 4.632, 11.975], [9.513, 4.063, 3.08], [12.932, 11.134, 5.348], [12.866, 9.273, 12.426]]}}, "structure_relaxed_by_dft": {"cubic_cell_side_angstrom": 14.475, "positions_angstrom": {"P": [[6.078, 0.504, 6.207], [2.537, 8.174, 6.534], [8.52, 11.42, 0.17], [3.206, 3.866, 7.309], [9.47, 10.791, 7.103], [0.337, 12.573, 8.435], [2.487, 10.767, 0.628], [6.932, 12.919, 6.132], [1.423, 2.37, 4.653], [5.986, 0.312, 3.99], [4.988, 9.246, 11.872], [1.582, 14.007, 0.664], [6.821, 9.979, 0.256], [4.664, 5.54, 7.037]], "Se": [[8.175, 1.416, 6.357], [7.651, 13.196, 3.949], [9.945, 3.9, 8.143], [13.753, 5.485, 10.739], [0.607, 4.444, 14.238], [4.666, 6.707, 8.831], [1.922, 0.202, 4.19], [10.454, 1.104, 2.718], [8.006, 6.555, 6.169], [0.333, 11.352, 10.464], [3.391, 12.809, 1.295], [0.308, 12.951, 13.734], [9.595, 11.094, 2.116], [12.661, 5.978, 4.843], [0.659, 10.267, 1.848], [10.075, 2.685, 11.659], [6.038, 7.035, 2.054], [10.962, 11.134, 8.798], [3.944, 6.744, 5.288], [1.984, 14.093, 8.664], [9.713, 11.059, 12.927], [3.955, 9.444, 1.858], [0.042, 2.628, 6.43], [0.779, 3.425, 2.878], [7.933, 12.524, 10.727], [13.731, 0.413, 6.888], [12.672, 7.396, 14.154], [12.096, 2.566, 10.485], [6.805, 2.207, 3.158], [3.606, 2.863, 5.276], [5.614, 11.082, 13.138], [9.12, 6.216, 13.139], [10.341, 8.822, 6.254], [7.608, 9.969, 8.228], [0.285, 14.122, 2.607], [4.169, 10.382, 10.118], [11.351, 13.927, 4.19], [7.392, 13.39, 0.426], [1.766, 8.7, 4.444], [6.65, 4.625, 6.352], [12.374, 9.082, 3.098], [4.979, 11.763, 6.028], [0.899, 6.833, 7.279], [1.597, 11.097, 7.291], [11.466, 0.47, 6.29], [6.947, 8.325, 11.235], [4.457, 5.363, 2.234], [9.92, 4.103, 13.645], [2.291, 1.416, 14.364], [5.854, 10.772, 2.202], [6.149, 2.343, 12.185], [4.423, 2.581, 8.705], [3.678, 7.783, 12.711]], "Te": [[0.716, 5.408, 4.955], [11.307, 13.924, 13.923], [8.81, 0.498, 13.438], [8.286, 2.037, 8.858], [2.501, 11.76, 11.646], [6.093, 13.81, 9.42], [14.422, 7.914, 10.35], [6.421, 6.3, 12.894], [0.479, 6.809, 0.709], [9.938, 13.414, 9.42], [4.695, 1.667, 1.543], [10.522, 7.416, 10.27], [8.258, 6.714, 3.386], [11.942, 5.223, 2.488], [1.302, 1.689, 10.275], [13.651, 0.837, 11.782], [5.307, 4.395, 10.604], [8.613, 5.907, 9.009], [4.729, 0.293, 11.59], [12.228, 8.117, 8.152], [4.919, 3.963, 0.025], [12.124, 11.093, 1.506], [0.981, 11.135, 4.558], [12.189, 1.66, 0.915], [6.268, 9.519, 6.142], [1.442, 4.685, 11.845], [9.521, 4.157, 3.157], [12.707, 10.226, 5.341], [13.127, 9.255, 12.53]]}}, "run_times": ["melt and quench on a learned NEP in LAMMPS, and an anneal on PET-MAD-S 1.6, 6 runs (96 to 104 atoms): 1,000 to 1,314 s each on 4 vCPUs (AMD EPYC).", "r²SCAN+rVV10 relaxation in VASP, 6 runs (96 to 104 atoms): 714 to 2,616 s each on 16 vCPUs (AMD EPYC, Intel Xeon).", "r²SCAN response to a field in VASP, 2 runs (96 to 104 atoms): 1,118 to 1,354 s each on 16 vCPUs (Intel Xeon).", "r²SCAN+rVV10 force constants in VASP, 2 runs (96 to 104 atoms): 474 to 719 s each on 16 vCPUs (AMD EPYC, Intel Xeon).", "r²SCAN+rVV10 elastic constants in VASP, 6 runs (96 to 104 atoms): 947 to 1,743 s each on 16 vCPUs (AMD EPYC, Intel Xeon).", "HSE06 levels in VASP, 4 runs (96 to 104 atoms): 136 to 290 s each on 16 vCPUs (AMD EPYC, Intel Xeon).", "r²SCAN optical spectrum in VASP, 4 runs (96 to 104 atoms): 475 to 970 s each on 16 vCPUs (AMD EPYC, Intel Xeon).", "r²SCAN response to a field in VASP, with no result, 2 runs: 74 to 125 s each on 16 vCPUs (AMD EPYC, Intel Xeon)."]}